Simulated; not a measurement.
{"formula": "K2FeGeTe4", "space_group": "I-42m", "property": "relaxed structure and formation energy", "method": {"name": "r²SCAN+rVV10", "program": "dft"}, "notes": ["A learned potential took the relaxation's first steps, and DFT finished it. No distortion of lower symmetry was looked for, except any that an order of spins or orbitals brings, so the crystal may be unstable against one.", "The values with spin–orbit coupling rest on a further run, with no atom moved and the spins started along c. All the others leave it out.", "The hull is built from a list of measured and predicted phases of these elements, in the same method. Most of those were relaxed by a learned potential and then loosely by DFT, which in a few left the potential's cell as it was.", "In our tests the cohesive energies of 22 transition metals missed by 0.4 eV per atom on average, and a compound carries its elements' errors in proportion.", "Our list of phases has no other structure of this formula, so none was compared.", "r²SCAN+rVV10 can choose the wrong magnetic order, or give one to a crystal that really has none."], "caution": "Some of these results are doubtful; see the notes after them.", "values": {"formation_energy_eV_per_atom": -0.577, "energy_above_hull_meV_per_atom": 20, "cohesive_energy_eV_per_atom": 3.18, "band_gap_eV": 0.21, "gap_is_direct": false, "least_direct_gap_eV": 0.5, "density_g_per_cm3": 4.71, "volume_Å3_per_atom": 31.61, "magnetic_order": "ferromagnetic", "kind_of_order_is_decided_in_this_method": true, "net_moment_μB_per_formula_unit": 4.0, "formation_energy_with_spin_orbit_eV_per_atom": -0.573, "band_gap_with_spin_orbit_eV": 0.23, "dimensions_of_bonding": 3, "is_polar": false, "nearest_neighbours_Å": {"Ge–Te": 2.63, "Fe–Te": 2.65, "K–K": 3.51}, "neighbours": {"K": "2 K at 3.51 Å and 8 Te (4 at 3.62 and 4 at 3.63 Å) [KTe₈ square antiprism]", "Fe": "4 Te at 2.65 Å [FeTe₄ tetrahedron, angles 96 to 117°]", "Ge": "4 Te at 2.63 Å [GeTe₄ tetrahedron, angles 97 to 116°]", "Te": "1 Ge at 2.63 Å, 1 Fe at 2.65 Å (Ge–Te–Fe 83°) and 4 K (2 at 3.62 and 2 at 3.63 Å)"}, "shortest_distances_of_other_pairs_Å": {"Fe–Ge": 3.51}, "lowest_mixture_of_other_formulas": [{"formula": "K2GeTe3", "space_group": "Cmce", "share_of_atoms": 0.562, "formation_energy_eV_per_atom": -0.757, "structure_is_by_analogy": true}, {"formula": "KFe2Te3", "space_group": "Cmcm", "share_of_atoms": 0.375, "formation_energy_eV_per_atom": -0.444, "structure_is_by_analogy": true}, {"formula": "GeTe", "space_group": "R-3m", "share_of_atoms": 0.062, "formation_energy_eV_per_atom": -0.069, "structure_is_from": "Alexandria"}], "energy_above_that_mixture_meV_per_atom": 20}, "structure": {"cell": {"a": 8.484, "c": 7.026}, "sites": [["K", "4c", 0, 0.5, 0], ["Fe", "2a", 0, 0, 0], ["Ge", "2b", 0, 0, 0.5], ["Te", "8i", 0.1644, 0.1644, 0.2526]], "relaxed_in": "r²SCAN+rVV10", "before_relaxation": {"source": "a calculated one from the Alexandria database", "space_group": "I-42m", "cell": {"a": 8.646, "c": 7.191}, "sites": [["K", "4c", 0, 0.5, 0], ["Fe", "2a", 0, 0, 0], ["Ge", "2b", 0, 0, 0.5], ["Te", "8i", 0.1601, 0.1601, 0.2434]]}}, "notes_on_the_results": {"notes": ["Through its 4 Te, Fe shares edges with 2 Ge. Through its 4 Te, Ge shares edges with 2 Fe. That count leaves out K.", "The formation energy is relative to bcc K, ferromagnetic bcc Fe, diamond Ge and trigonal Te.", "A distortion to a lower symmetry shifts atoms by up to 0.02 Å, which is averaged out in the structure that is given.", "The band gap runs from the top of the valence bands at the zone-boundary point k = (0.5, 0, 0.5) in the minority spin to the bottom of the conduction bands at the zone-boundary point k = (1, 0, 0) in the other. The least direct gap within one spin lies at a point near k = (0.27, 0.27, 0.5). Here k is in the reciprocal axes of the conventional cell.", "Calculated moments can open a gap as narrow as this crystal's in one that is really a metal, as r²SCAN's do in TaSe₂, though a real gap may also be wider."], "on_the_method": {"known_error": "On compounds with a large volume per atom in our tests, it missed measured formation enthalpies by 0.06 eV per atom and volumes by 1.7% on average. Its competing phases and elements may have used any of our builds. Put on one zero, their energies agreed within 0.13 meV per atom in nine of ten, but about one magnetic run in fifty ended in another state."}}, "run_times": {"relaxation_and_ground_state": ["The learned potential PET-OMat, first guess at the structure, which DFT may not use (8 atoms): 8 s on 4 vCPUs (Intel Xeon).", "r²SCAN+rVV10 single point, 6 runs (8 atoms): from 19 s (192 k-points, light settings) to 45 s (6×6×6 k-mesh, spin-polarised) on 4 vCPUs (Intel Xeon), summing to 3.0 min.", "r²SCAN+rVV10 single point, 10 runs (spin-polarised): from 11 s (16 atoms, 96 k-points, light settings) to 68 s (32 atoms, 64 k-points, light settings) on 16 vCPUs, summing to 5.1 min.", "r²SCAN+rVV10 relaxation, 2 runs (spin-polarised, 6 steps): 21 s (8 atoms, 4×4×4 k-mesh) and 37 s (16 atoms, 48 k-points) on 16 vCPUs (Intel Xeon).", "r²SCAN+rVV10 single point with band energies, 2 runs (8 atoms, 192 k-points, spin-polarised): 21 s (bands at 22 k-points) and 40 s (bands at 96 k-points) on 16 vCPUs (Intel Xeon).", "r²SCAN+rVV10 single point with band energies (8 atoms, 45 k-points, bands at 17 k-points, spin-polarised): 38 s on 4 vCPUs (Intel Xeon).", "r²SCAN+rVV10+SOC single point with band energies (8 atoms, 45 k-points, bands at 17 k-points): 24 s on 16 vCPUs (Intel Xeon).", "Together these used 2.2 vCPU-hours."]}}